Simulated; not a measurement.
{"formula": "Rb2HfF6", "space_group": "P-3m1", "property": "large polarons", "method": {"name": "r²SCAN, by Fröhlich's model and Feynman's solution of it, from the band masses, the Born charges and the vibrations at Γ", "program": "dft", "known_error": "In our tests on six simple semiconductors and halides, the electrons' coupling lay within 20% of the value that follows from measurements in five (listed by Devreese, arXiv:cond-mat/0004497) and was half of it in CuCl (whose measured phonon we took from memory), and holes, edges of d or f bands and compounds of Pb, Bi or Po weren't tested."}, "notes": ["Spin–orbit coupling is left out. Where an edge is made of the levels of Hf, other than s levels, it can change that carrier's mass severalfold, and the other values change with the mass.", "Masses are in electron masses, at the polar phonons' energy from each band edge, and α is the Fröhlich coupling. The model leaves out short-range forces, which can trap a carrier whatever its α.", "Here k is in the reciprocal vectors of the cell that is given.", "The remaining notes are on the crystal's structure and ground state.", "The gap of a halide in r²SCAN is typically 25 to 35% too narrow, by our tests."], "structure": {"cell": {"a": 6.106, "c": 4.773}, "sites": [["Rb", "2d", "1/3", "2/3", 0.3032], ["Hf", "1a", 0, 0, 0], ["F", "6i", 0.1584, 0.8416, 0.7698]], "relaxed_in": "r²SCAN", "starting_structure": "a measured one from the Crystallography Open Database"}, "values": {"electron_frohlich_coupling": 6.36, "electron_polaron_binding_meV": null, "electron_polaron_mass_m_e": null, "hole_frohlich_coupling": null, "hole_polaron_binding_meV": null, "hole_polaron_mass_m_e": null, "mean_longitudinal_polar_phonon_meV": 32}, "ground_state": {"method": "r²SCAN", "program": "dft", "energy_above_hull_meV_per_atom": 0, "magnetic_order": "none"}, "notes_on_the_results": {"notes": ["ε∞ is 2.13 and ε₀ is 7.55, and 1/ε∞ − 1/ε₀, as a mean over directions, is 0.336. The longitudinal polar modes that screen most lie between 14 and 68 meV. One mean stands for them only roughly.", "Electrons, at Γ: the conductivity mass is 0.78, and α uses ⟨√m⟩² = 0.78. Summed over the polar modes, α is 6.36, and with a mean phonon of 32 meV the length √(ħ/2mω) is 12.3 Å. The polaron is bound by 234 meV, and its mass is 6.9. The polaron's binding and mass count as no value, since so strongly coupled a carrier may well trap itself and hop, which a large polaron's model doesn't describe.", "Holes, at a point near k = (0, 0.25, 0.32): the conductivity mass is 6.7, and α uses ⟨√m⟩² = 10. Summed over the polar modes, α is 22.76, and with a mean phonon of 32 meV the length √(ħ/2mω) is 3.4 Å. The polaron is bound by 1880 meV, and its mass is 69000. With the band's anisotropy, the coupling is taken to add to the polaron's mass as α = 27.32 would in a round band. By direction and band, the masses run from about 4.2 to 35 or more, so one mass stands for them only roughly. The polaron's binding and mass are unsure, since so strongly coupled a carrier may well trap itself and hop, which a large polaron's model doesn't describe. None of these numbers for the holes counts as a value, since in r²SCAN another valley at Γ, or a flat stretch of the band, lies within 0.05 eV of their edge, and the model leaves that out."]}, "run_times": {"this_property": ["r²SCAN DFPT Γ-point phonons, permittivity and Born charges with their ground state (9 atoms, 80 k-points, further k-points of its own for the field's response): 15 s on 16 vCPUs (AMD EPYC).", "r²SCAN single point with band energies, 4 runs (9 atoms, 80 k-points): from 4 s (bands at 3 k-points) to 7 s (bands at 56 k-points) on 4 vCPUs (AMD EPYC), summing to 20 s.", "r²SCAN single point with band energies (9 atoms, 80 k-points, bands at 204 k-points): 5 s on 16 vCPUs (Intel Xeon).", "Together these used 6.7 vCPU-minutes."]}}